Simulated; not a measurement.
{"formula": "BaNi12B6", "space_group": "R-3m", "property": "relaxed structure and formation energy", "method": {"name": "r²SCAN", "program": "dft", "known_error": "On alloys and other crystals with few anions or none in our tests, it missed measured formation enthalpies by 0.05 eV per atom and volumes by 1.5% on average. Its competing phases and elements may have used one too. Put on one zero, their energies agreed within 0.13 meV per atom in nine of ten, but about one magnetic run in fifty ended in another state."}, "notes": ["A learned potential took the relaxation's first steps, and DFT finished it. No distortion of lower symmetry was looked for, except any that an order of spins or orbitals brings, so the crystal may be unstable against one.", "The hull is built from a list of measured and predicted phases of these elements, in the same method. Most of those were relaxed by a learned potential and then loosely by DFT, which in a few left the potential's cell as it was.", "In our tests the cohesive energies of 22 transition metals missed by 0.4 eV per atom on average, and a compound carries its elements' errors in proportion.", "The states at the Fermi level are averaged over about 0.1 eV.", "A label such as Ni1 counts that element's sites, in the structure's order.", "The formation energy is relative to bcc Ba, ferromagnetic fcc Ni and α-rhombohedral B.", "Our list of phases has no other structure of this formula, so none was compared."], "structure": {"cell": {"a": 9.627, "c": 7.385}, "sites": [["Ba", "3a", 0, 0, 0], ["Ni", "18g", 0.367, 0, 0.5], ["Ni", "18h", 0.093, 0.907, 0.3738], ["B", "18h", 0.1385, 0.8615, 0.631]], "relaxed_in": "r²SCAN", "before_relaxation": {"source": "a measured one from the Crystallography Open Database", "space_group": "R-3m", "cell": {"a": 9.689, "c": 7.47}, "sites": [["Ba", "3a", 0, 0, 0], ["Ni", "18g", 0.3673, 0, 0.5], ["Ni", "18h", 0.0921, 0.9079, 0.372], ["B", "18h", 0.1403, 0.8597, 0.629]]}}, "values": {"formation_energy_eV_per_atom": -0.319, "energy_above_hull_meV_per_atom": 0, "cohesive_energy_eV_per_atom": 5.32, "band_gap_eV": 0.0, "states_at_fermi_level_per_eV_per_atom": 0.47, "unenhanced_sommerfeld_coefficient_mJ_per_K2_per_mol_of_atoms": 1.11, "density_g_per_cm3": 7.62, "volume_Å3_per_atom": 10.4, "magnetic_order": "none", "dimensions_of_bonding": 3, "is_polar": false, "nearest_neighbours_Å": {"Ni–B": 2.02, "Ba–Ni": 3.17}, "neighbours": {"Ba": "18 Ni (6 at 3.17 and 12 at 3.30 Å) and 6 B at 3.26 Å [6 more B at 3.57 Å]", "Ni1": "4 B (2 at 2.02 and 2 at 2.15 Å), 7 Ni at 2.50 to 2.56 Å and 2 Ba at 3.30 Å", "Ni2": "3 B (2 at 2.04 and 1 at 2.05 Å), 9 Ni at 2.42 to 2.69 Å and 1 Ba at 3.17 Å", "B": "7 Ni at 2.02 to 2.15 Å and 1 Ba at 3.26 Å [BNi₇Ba square antiprism]"}, "lowest_mixture_of_other_formulas": [{"formula": "Ba2Ni9B6", "space_group": "R-3c", "share_of_atoms": 0.447, "formation_energy_eV_per_atom": -0.324, "structure_is_from": "the Materials Project"}, {"formula": "Ni3B", "space_group": "Pnma", "share_of_atoms": 0.316, "formation_energy_eV_per_atom": -0.241, "structure_is_from": "the Materials Project"}, {"formula": "Ni2B", "space_group": "I4/mcm", "share_of_atoms": 0.237, "formation_energy_eV_per_atom": -0.288, "structure_is_from": "the Materials Project"}], "energy_above_that_mixture_meV_per_atom": -30}, "measured": ["Measured at an unlisted temperature: a = 9.689 Å and c = 7.470 Å (Zeitschrift für Kristallographie 151, 121, 1980; COD 8103483). The relaxed volume is 2.4% smaller. In the measured cell, the relaxed fractional coordinates put every atom within 0.04 Å of its measured place.", "Measured: volume 10.65 Å³/atom (diffraction)."], "notes_on_the_results": {"notes": ["The relaxed crystal is itself among the listed phases, one from the Materials Project, and the Materials Project or the COD lists a sample in its space group.", "No lower state came from starting with parallel or opposed spins."]}, "run_times": {"relaxation_and_ground_state": ["r²SCAN single point, 3 runs (19 atoms): from 14 s (6×6×6 k-mesh, light settings) to 19 s (54 k-points, spin-polarised) on 4 vCPUs (AMD EPYC), summing to 48 s.", "r²SCAN single point, 9 runs: from 9 s (19 atoms, 400 k-points) to 26 s (19 atoms, 176 k-points, spin-polarised, light settings) on 16 vCPUs (AMD EPYC), summing to 2.2 min.", "r²SCAN relaxation (19 atoms, 6×6×6 k-mesh, 5 steps): 12 s on 16 vCPUs (AMD EPYC).", "r²SCAN single point with band energies (19 atoms, 208 k-points, bands at 164 k-points): 18 s on 16 vCPUs (AMD EPYC).", "Together these used 46 vCPU-minutes."]}}